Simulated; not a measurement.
{"formula": "La3Mg2Au3In", "space_group": "Amm2", "property": "optical response and colour of a metal", "method": {"name": "r²SCAN", "program": "dft", "known_error": "In our tests on 21 metals, its reflectance near 633 nm missed the measured one by 4 percentage points in the median, but by 19 to 28 in copper, TiN and AuAl₂, and in an earlier test by 38 in VN."}, "notes": ["The spectrum is that of independent particles, without local fields or spin–orbit coupling. The free electrons' damping isn't calculated, but taken as 0.1 eV. The transitions between bands are smeared by 0.1 eV, and their lifetimes, which would smooth peaks and dips, are left out.", "A reflectance is a flat surface's at normal incidence, and the colour is that of its mirror reflection in daylight. They and ε are means over polarisations. The film is free-standing and has that mean ε, and the sunlight is AM1.5G. The sphere is far smaller than the wavelength, and a value for a range is a mean over photon energy.", "r²SCAN puts the filled d bands of Au too high, so any transitions from them begin too low, in a true metal by some tenths of an eV. r²SCAN misplaces the f levels of La, so the transitions from or to them are unreliable.", "The lowest plasmon is taken as the first energy at which ε₁ rises through zero with an ε₂ under 2, or under 5 if that zero is sharp. The strongest peak of energy loss can lie far higher. Over 8 eV ε₁ often grazes zero, so the plasmon can be many eV wide, and another zero could have counted. Its energy hasn't been tested against measurement."], "values": {"unscreened_plasma_energy_of_free_electrons_eV": 3.18, "least_unscreened_plasma_energy_over_polarisations_eV": 2.32, "polarisation_of_plasmon_and_onset": "along a", "lowest_plasmon_eV": 11.44, "interband_onset_eV": null, "reflectance_percent": {"450 nm": 55, "550 nm": 61, "633 nm": 62, "650 nm": 62}, "permittivity_at_633_nm": {"ε1": -7.0, "ε2": 21}, "interband_ε2": {"0.5 eV": 53, "0.75 eV": 42, "1 eV": 35, "1.25 eV": 31, "1.5 eV": 27, "2 eV": 20, "3 eV": 8.1, "5 eV": 6.7}, "plasmonic_quality_−ε1/ε2_at_633_nm": 0.33, "colour_CIELAB": {"L*": 82, "a*": -1, "b*": 6, "C*": 6}, "sunlight_absorbed_by_an_opaque_piece_percent": 39, "daylight_through_a_10_nm_film_percent": 26, "width_of_hyperbolic_range_eV": 0.0, "absorption_of_a_small_sphere_in_water_um2_per_um3": {"400 to 700 nm": 22, "700 to 1350 nm": 5.0}, "mean_interband_ε2_from_800_to_2500_nm": 36}, "structure": {"cell": {"a": 4.214, "b": 13.612, "c": 7.96}, "sites": [["La", "2a", 0, 0, 0], ["La", "4d", 0, 0.2052, 0.371], ["Mg", "4e", 0.5, 0.1189, 0.698], ["Au", "2a", 0, 0, 0.5971], ["Au", "4e", 0.5, 0.17, 0.0724], ["In", "2b", 0.5, 0, 0.3397]], "relaxed_in": "r²SCAN", "starting_structure": "a calculated one, made by putting other elements into a structure from the Materials Project or the Crystallography Open Database and relaxing it with the learned potential PET-OMat"}, "ground_state": {"method": "r²SCAN", "program": "dft", "energy_above_hull_meV_per_atom": 0, "magnetic_order": "none"}, "notes_on_the_results": {"notes": ["The free electrons' plasma energy is 3.18 eV (4.3 along a, 2.3 along b and 2.6 along c). The plasmon is given for light polarised along a, where the crystal conducts best. That polarisation's ε₁ first rises through zero at 2.96 eV, but with an ε₂ of 8.1 that is too damped to count as a plasmon. The lowest zero that is sharp, or has little loss, is the plasmon at 11.44 eV.", "For light polarised along a, the ε₂ of the transitions between bands is already over 1 at 0.3 eV, the lowest energy that is looked at, so no onset is given. A clear window, in which it stays under 1 just above the plasmon, is looked for only where the plasmon lies under 5 eV.", "The absorption of a small sphere of it in water has no strong, clear peak between 0.5 and 5 eV, but rises to 65 μm² per μm³ by 5 eV. The sphere's plasmon needs ε₁ near −3.5 and a small ε₂.", "From 4.17 eV to 4.88 eV, ε₁ is negative for one polarisation and positive for another, and that is the widest of several such stretches. But to count as hyperbolic it has to be larger in size than ε₂ in both, and no such range is 0.05 eV wide. Within that stretch it comes nearest at 4.38 eV, where ε is 1.2 + 6.6i along a, −1.0 + 5.5i along b and −0.82 + 5.9i along c."]}, "run_times": {"this_property": ["r²SCAN single point with independent-particle optics (9 atoms, 300 k-points, 150-point k-mesh for the optics, 164 bands, k·p interpolation between the k-points): 2.4 min on 4 vCPUs (AMD EPYC)."]}}